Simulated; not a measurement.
{"formula": "LiTl2AlCl6", "space_group": "Fm-3m", "property": "spin–orbit splittings at the band edges", "method": {"name": "r²SCAN with spin–orbit coupling", "program": "dft", "known_error": "In our tests on 11 semiconductors with no atom heavier than tellurium, r²SCAN's split-off energies were typically 5% under the measured ones (in Carrier and Wei, arXiv:cond-mat/0403409), while its gaps are usually too narrow, and its spin splittings have had only one test against measurement (Sakano et al., arXiv:1205.3005)."}, "notes": ["The bands, and so the gap, were made self-consistent with spin–orbit coupling, with no atom moved.", "The crystal has an inversion, which with time reversal keeps every level twofold, so no band's spins are split.", "The remaining notes are on the crystal's structure and ground state.", "Without spin–orbit coupling, the gap in r²SCAN of a halide of Tl or Pb is typically about 10% too narrow.", "With spin–orbit coupling a gap in r²SCAN is usually too narrow, so it needn't be nearer the real one than the gap without."], "structure": {"cell": {"a": 9.791}, "sites": [["Li", "4a", 0, 0, 0], ["Tl", "8c", 0.25, 0.25, 0.25], ["Al", "4b", 0.5, 0.5, 0.5], ["Cl", "24e", 0.2619, 0, 0]], "relaxed_in": "r²SCAN", "starting_structure": "a calculated one from the Open Quantum Materials Database"}, "values": {"r²SCAN_gap_without_the_coupling_eV": 4.71, "r²SCAN_gap_with_the_coupling_eV": 4.38, "valence_top_at": "X", "conduction_bottom_at": "X", "valence_spin_splitting_meV": 0, "valence_spin_splitting_coefficient_α_eV_Å": 0, "conduction_spin_splitting_meV": 0, "conduction_spin_splitting_coefficient_α_eV_Å": 0}, "ground_state": {"method": "r²SCAN", "program": "dft", "energy_above_hull_meV_per_atom": 27, "magnetic_order": "none"}, "notes_on_the_results": {"notes": ["Without the coupling, neither edge is a threefold level that lies clear of the other bands, so no split-off energy is given."]}, "run_times": {"this_property": ["r²SCAN+SOC single point with band energies (10 atoms, 4×4×4 k-mesh, with a search for the band edges over many further k-points): 7 s on 16 vCPUs (Intel Xeon)."]}}